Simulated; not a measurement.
{"formula": "MgMoF6", "space_group": "R-3", "property": "phonon spectrum", "method": {"name": "harmonic phonons by finite displacements in r²SCAN+U", "program": "The DFT code for the forces and phonopy 4.13 for the interpolation, with our own scripts for the force constants and sums", "known_error": "In our tests of r²SCAN on magnetic insulators, mostly with a U, the highest optical frequency at Γ, without any longitudinal shift, was typically 1% from the measured one and at worst 35% (17 crystals), and the entropy, which lacks the spins' part, up to 22% too low (4)."}, "notes": ["The force constants are from frozen waves at 4 distinct wavevectors, on a superlattice that is at least 10 Å across.", "The LO–TO splitting is from Born charges and ε∞ found by perturbation theory with PBEsol+U, on the crystal as relaxed in PBEsol+U, with a U of 4.38 eV on Mo, so the longitudinal modes and the highest frequency are less sure than the rest.", "The optical frequencies at Γ are without the shift of the longitudinal modes.", "The sums over the modes are given whether or not the crystal survives to each temperature, and leave out anharmonicity, thermal expansion and the spins' part.", "An instability between the calculated wavevectors could be missed, as could a weak one to a uniform strain.", "The Debye temperature is that of a Debye spectrum with the same mean frequency, and can lie far from the usual one, which rests on the sound waves.", "The dispersion's lines are in the reciprocal axes of the conventional cell, and run from Γ up to the wave that doubles the primitive cell. A point with * is interpolated, which is least sure for the lowest branches, and can make a real mode imaginary. At ζ = 0 the longitudinal modes have their shift for that direction.", "Wavevectors q are in the reciprocal axes of the conventional cell.", "The remaining notes are on the crystal's structure and ground state.", "The gap in r²SCAN+U may be too narrow, but a U on Mo or W can also open a gap in a crystal that is really a metal.", "r²SCAN+U can choose the wrong magnetic order, or give one to a crystal that really has none."], "caution": "The crystal's structure or ground state is in some doubt; see the notes after the results.", "values": {"has_imaginary_modes": false, "highest_frequency_cm-1": 689, "optical_frequencies_at_gamma_cm-1": [107, 107, 156, 156, 189, 217, 234, 234, 236, 249, 249, 257, 366, 366, 385, 385, 396, 541, 541, 553, 647], "highest_longitudinal_frequency_at_gamma_cm-1": 689, "frequencies_at_zone_boundary_cm-1": {"q = (0, 1/2, 1)": [66, 78, 115, 115, 154, 167, 174, 175, 186, 189, 211, 219, 243, 254, 259, 350, 399, 403, 422, 525, 550, 555, 579, 633], "q = (0, 0, 3/2)": [80, 80, 100, 100, 144, 156, 179, 179, 182, 182, 223, 230, 293, 293, 300, 341, 341, 401, 410, 410, 519, 519, 663, 675], "q = (1/2, 0, 1/2)": [98, 100, 110, 111, 123, 147, 153, 184, 204, 213, 224, 241, 264, 289, 311, 351, 360, 375, 394, 435, 522, 530, 650, 659]}, "dispersion_cm-1": {"(ζ, 0, 0)": {"ζ = 0": [0, 0, 0, 107, 107, 156, 169, 189, 217, 234, 234, 236, 249, 257, 268, 366, 366, 385, 396, 410, 541, 553, 647, 673], "ζ = 3/8*": [69, 76, 109, 117, 121, 153, 160, 181, 209, 212, 231, 244, 251, 273, 292, 356, 373, 384, 400, 422, 539, 541, 644, 655], "ζ = 3/4*": [53, 95, 104, 114, 132, 153, 157, 185, 192, 215, 229, 231, 243, 287, 297, 348, 383, 397, 404, 418, 522, 551, 645, 654], "ζ = 9/8*": [66, 74, 104, 110, 116, 163, 169, 174, 187, 207, 220, 237, 269, 277, 291, 354, 372, 389, 404, 420, 527, 533, 654, 668], "ζ = 3/2": [66, 78, 115, 115, 154, 167, 174, 175, 186, 189, 211, 219, 243, 254, 259, 350, 399, 403, 422, 525, 550, 555, 579, 633]}, "(ζ, ζ, 0)": {"ζ = 0": [0, 0, 0, 107, 107, 156, 169, 189, 217, 234, 234, 236, 249, 257, 268, 366, 366, 385, 396, 410, 541, 553, 647, 673], "ζ = 1/6*": [39, 78, 81, 112, 118, 159, 167, 184, 209, 222, 223, 245, 251, 269, 288, 364, 367, 385, 401, 408, 534, 553, 646, 659], "ζ = 1/4*": [63, 106, 107, 117, 127, 148, 158, 181, 206, 220, 226, 240, 246, 274, 290, 358, 379, 381, 412, 419, 528, 560, 635, 651], "ζ = 1/3*": [84, 100, 108, 127, 131, 147, 159, 182, 199, 217, 217, 238, 240, 267, 278, 369, 376, 391, 411, 449, 536, 567, 613, 645], "ζ = 1/2": [66, 78, 115, 115, 154, 167, 174, 175, 186, 189, 211, 219, 243, 254, 259, 350, 399, 403, 422, 525, 550, 555, 579, 633]}, "(0, 0, ζ)": {"ζ = 0": [0, 0, 0, 107, 107, 156, 156, 189, 218, 234, 234, 249, 249, 257, 273, 366, 366, 385, 385, 417, 541, 541, 647, 689], "ζ = 3/8*": [29, 29, 44, 108, 108, 158, 158, 187, 217, 221, 221, 255, 260, 260, 277, 367, 367, 385, 385, 415, 538, 538, 649, 688], "ζ = 3/4*": [55, 55, 85, 107, 107, 162, 162, 183, 204, 204, 215, 248, 274, 274, 286, 362, 362, 393, 393, 409, 531, 531, 653, 684], "ζ = 9/8*": [74, 74, 103, 103, 120, 170, 170, 171, 192, 192, 217, 238, 286, 286, 296, 349, 349, 403, 405, 405, 523, 523, 659, 678], "ζ = 3/2": [80, 80, 100, 100, 144, 156, 179, 179, 182, 182, 223, 230, 293, 293, 300, 341, 341, 401, 410, 410, 519, 519, 663, 675]}}, "density_of_states": {"bin_width_cm-1": 40, "percent_of_modes": [1, 4, 11, 10, 10, 13, 10, 3, 2, 10, 7, 1, 0, 8, 1, 3, 5, 0]}, "mean_frequency_cm-1": 292, "mean_frequency_by_element_cm-1": {"Mg": 336, "Mo": 264, "F": 290}, "debye_temperature_of_the_mean_frequency_K": 560, "widest_gap_cm-1": 30, "branch_groups": [{"branches": 15, "range_cm-1": [0, 311], "kinetic_energy_percent": {"F": 81, "Mo": 14}}, {"branches": 9, "range_cm-1": [341, 689], "kinetic_energy_percent": {"F": 65, "Mg": 24, "Mo": 10}}], "zero_point_energy_meV_per_atom": 54.3, "vibrational_free_energy_meV_per_atom": {"50 K": 54, "100 K": 52, "200 K": 40, "298 K": 20, "600 K": -80, "1000 K": -270}, "vibrational_entropy_J_per_K_mol_atoms": {"50 K": 1.7, "100 K": 6.3, "200 K": 15.9, "298 K": 23.5, "600 K": 39.1, "1000 K": 51.5}, "isochoric_heat_capacity_J_per_K_mol_atoms": {"50 K": 3.8, "100 K": 10.0, "200 K": 17.3, "298 K": 20.6, "600 K": 23.7, "1000 K": 24.5}, "isochoric_specific_heat_at_298_K_J_per_g_K": 0.704, "mean_on_site_force_constant_N_per_m": {"Mg": 180, "Mo": 608, "F": 127}, "rms_displacement_along_one_axis_at_298_K_Å": {"Mg": 0.105, "Mo": 0.094, "F": 0.131}, "rms_displacement_along_one_axis_at_0_K_Å": {"Mg": 0.052, "Mo": 0.036, "F": 0.067}, "rms_displacement_by_axis_at_298_K_Å": {"Mg": {"c": 0.097, "perpendicular to c": 0.108}, "Mo": {"c": 0.087, "perpendicular to c": 0.098}, "F": {"c": 0.131, "perpendicular to c": 0.131}}}, "structure": {"cell": {"a": 5.136, "c": 13.934}, "sites": [["Mg", "3a", 0, 0, 0], ["Mo", "3b", 0, 0, 0.5], ["F", "18f", 0.0039, 0.3882, 0.2507]], "relaxed_in": "r²SCAN+U (U = 2.7 eV on Mo)", "starting_structure": "a calculated one from the Materials Project"}, "ground_state": {"method": "r²SCAN+U", "program": "dft", "energy_above_hull_meV_per_atom": 0, "magnetic_order": "ferromagnetic", "kind_of_order_is_decided_in_this_method": false}, "notes_on_the_results": {"notes": ["The zone's boundary is listed only where a wave doubles the cell. The softest mode there has 48% of its kinetic energy on Mo, 41% on F and 12% on Mg.", "The forces are those of its calculated ferromagnetic order at 0 K.", "The remaining notes are on the crystal's structure and ground state.", "The magnetic order is undecided, since the lowest states are too close to rank with confidence."]}, "run_times": {"this_property": ["r²SCAN+U single point (8 atoms, 6×6×6 k-mesh, spin-polarised): 8 s on 4 vCPUs (AMD EPYC).", "r²SCAN+U single point, 42 runs (spin-polarised): from 15 s (8 atoms, 6×6×6 k-mesh) to 42 s (16 atoms, 108 k-points) on 16 vCPUs (AMD EPYC), summing to 18 min.", "PBEsol+U single point, 5 runs (8 atoms, spin-polarised): from 5 s (4×4×4 k-mesh, light settings) to 7 s (98 k-points) on 4 vCPUs (AMD EPYC), summing to 29 s.", "PBEsol+U search for the lowest filling of the orbitals, 2 runs (8 atoms, 3×3×3 k-mesh, spin-polarised, light settings): 3 to 12 s each on 4 vCPUs (AMD EPYC).", "PBEsol+U relaxation (8 atoms, 98 k-points, spin-polarised, 7 steps): 7 s on 4 vCPUs (AMD EPYC).", "PBEsol+U single point with band energies, 2 runs (8 atoms, 7×7×7 k-mesh, spin-polarised): 12 s (bands at 28 k-points) and 17 s (bands at 91 k-points) on 4 vCPUs (AMD EPYC).", "PBEsol+U DFPT permittivity and Born charges with their ground state (8 atoms, 5×5×5 k-mesh, further k-points of its own for the field's response, spin-polarised): 15 s on 16 vCPUs (AMD EPYC).", "phonopy, phonon spectrum and thermal properties from given force constants (8 atoms): 4 s on 4 vCPUs (AMD EPYC).", "phonopy, phonon density of states from given force constants (8 atoms): 2 s on 4 vCPUs (AMD EPYC).", "phonopy, phonon dispersion from given force constants (8 atoms): 2 s on 4 vCPUs (AMD EPYC).", "Together these used 5.0 vCPU-hours."]}}